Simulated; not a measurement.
{"property": "XPS core-level shifts at a defect", "host": "α-quartz SiO₂", "formula": "SiO2", "space_group": "P3_221", "defect": "Mg on a site of Si next to P on a site of Si", "symbol": "Mg_Si–P_Si(-1)", "charge": -1, "series": ["Core-level shifts of P in α-quartz SiO₂", "Core-level shifts of Mg in α-quartz SiO₂", "Core-level shifts of the host's atoms around a guest on a site of Si next to P on a site of Si in α-quartz SiO₂"], "method": "Every value is calculated by DFT, and not measured, in the plane-wave PAW program VASP 6.6.1. The cell has 144 sites, on a lattice from r²SCAN in our DFT code, with one mean-value k-point, a cutoff of 410 eV and the PAW files Mg_GW, O, P_GW and Si_GW. The start is the lowest state of this charge in an earlier search of many sites, shapes and spins, in r²SCAN and HSE06. Its relaxation is in the meta-GGA r²SCAN, as a closed shell. That state's bonds, charges and core levels are used to choose at most three atoms, within 5.5 Å of the defect. On that structure, r²SCAN, the screened hybrid HSE06 and the GGA PBEsol give each one's binding energy as the difference of two total energies (ΔSCF), without and with a whole core hole. Its electron leaves the cell, the valence electrons relax, and the atoms and the other core electrons are held. The hole has no spin, and there is no spin–orbit coupling. Such an energy holds a constant of the PAW file, so only its shift is given, from a reference in the same supercell. Our own code aligns each cell with the perfect one by its far atoms' core levels, and takes out the potential of a charged defect's images, as Kumagai and Oba's point charges (Phys. Rev. B 89, 195205) in the crystal's calculated static permittivity. Bader charges are from critic2, with the smooth valence density summed in the whole density's basins, so they can differ from all-electron ones. The warm-ups start from neutral atoms' density, which in a charged cell draws a harmless warning from VASP's mixer (BRMIX).", "definitions": "A positive shift is to a higher binding energy. It's that between two peaks of one sample, with one Fermi level, in the limit of few defects. A defect that moves the Fermi level also moves all the peaks together, which isn't counted. A charged defect's own potential is counted, with no screening by free carriers or by a nearby defect of the other sign. The initial-state part is from the Kohn–Sham core level in the ground state, and the screening part is the rest, which is negative where the electrons screen the hole better than at the reference. The final state is the one that an SCF with a closed shell reached, and there are no satellites, widths or intensities. Few atoms lie beside a dilute defect, so a shift doesn't show that its peak could be seen. A small v is a vacancy.", "lab_check": "This method missed its lab check, whose mark was a mean miss of 25%. On 36 shifts of a host's atom with one or two known bonds changed, r²SCAN's mean miss was 0.63 eV, or 56% of the measured shifts' mean size (59% in HSE06 and 52% in PBEsol). Of the 34 that were measured at 0.3 eV or more, it gave 33 the right sign and 1 almost no shift, but it gave the smaller shift of Si–H in silicon the wrong sign. All are lines of O, C, Si, Ge or As, so no metal's line was checked, and none was measured at a lone defect in a bulk crystal. They are of the same bond at a surface, at an interface or in a film, where its strain, screening and charge differ. Our shift was too large in 13 of the 14 where our defect was charged (mostly O–H), and too small in 15 of the 22 where it was neutral. On 6 shifts between two forms of a guest, mostly in heavily doped or implanted samples, r²SCAN's mean miss was 2.55 eV (89%), with every sign right. Most of that miss is from two shifts in SiO₂ between forms of opposite charge, which it made about 2.5 times too large.", "known_error": "In our tests in r²SCAN, a cell about twice as large moved 35 shifts at 16 charged defects by a mean 0.02 eV (1.5% of their mean size) and at most 0.08, and 12 shifts at 6 neutral ones by a mean 0.04 eV (6%) and at most 0.15, at a deep defect in silicon. A cutoff of 600 eV with harder PAW files for the light elements moved 20 shifts by a mean 0.01 eV (0.7%). Like atoms' core levels in the perfect cells differ by up to 0.04 eV, and mostly by under 0.01, so a shift of under 0.1 eV means little. Searching 61 defects again, with three times the random moves, found a lower state at 7 of their 183 stable charges (4%).", "notes": ["In our tests on a few gas molecules, the frozen core of this PAW file for P made P 2p shifts about 8% larger than all-electron ΔSCF's in PySCF.", "In our test on one pair of gas molecules, the frozen core of this PAW file for Mg made the Mg 2p shift 13% larger than all-electron ΔSCF's in PySCF."], "lines": [{"line": "P 2p", "atom": "P1", "which": "the defect's own P", "neighbours_in_r²SCAN": "4 O at 1.47 to 1.56 Å", "Bader_charge_in_r²SCAN_e": 3.79, "against": "the line of P_Si(+1) in the same crystal", "shift_eV": {"r²SCAN": -2.53, "HSE06": -2.54, "PBEsol": -2.47}, "agreement_between_methods": "The three methods agree on the sign. They span 0.07 eV, or 3% of their mean size.", "parts_in_r²SCAN_eV": {"initial_state": -2.57, "screening": 0.04}, "alignment_and_images_included_in_r²SCAN_eV": -1.47, "reference_sites_in_r²SCAN": [{"neighbours": "4 O at 1.53 Å", "Bader_charge_e": 3.82}]}, {"line": "Mg 2p", "atom": "Mg2", "which": "the defect's own Mg", "neighbours_in_r²SCAN": "4 O at 1.86 to 1.97 Å", "Bader_charge_in_r²SCAN_e": 1.67, "against": "the line of Mg_Si(-2) in the same crystal", "shift_eV": {"r²SCAN": 1.29, "HSE06": 1.3, "PBEsol": 1.27}, "agreement_between_methods": "The three methods agree on the sign. They span 0.03 eV, or 2% of their mean size.", "parts_in_r²SCAN_eV": {"initial_state": 1.25, "screening": 0.04}, "alignment_and_images_included_in_r²SCAN_eV": 0.76, "reference_sites_in_r²SCAN": [{"neighbours": "4 O at 1.89 to 1.90 Å", "Bader_charge_e": 1.66}]}, {"line": "O 1s", "atom": "O3", "which": "the O whose bonds the defect changes most, or one of several such, which is on or near a site of its own, 1.5 Å from the nearest part of the defect", "neighbours_in_r²SCAN": "1 P at 1.47 Å and 1 Mg at 1.97 Å", "Bader_charge_in_r²SCAN_e": -1.51, "against": "the line of O in the perfect crystal", "shift_eV": {"r²SCAN": -1.17, "HSE06": -1.17, "PBEsol": -1.15}, "agreement_between_methods": "The three methods agree on the sign. They span 0.02 eV, or 2% of their mean size.", "parts_in_r²SCAN_eV": {"initial_state": -1.15, "screening": -0.02}, "alignment_and_images_included_in_r²SCAN_eV": -0.75, "reference_sites_in_r²SCAN": [{"neighbours": "2 Si at 1.61 to 1.62 Å", "Bader_charge_e": -1.62}]}], "structure_in_r²SCAN": {"shape": "One P lies on a 4-fold site of Si, with 4 O at 1.47 to 1.56 Å. One Mg lies on a 4-fold site of Si, with 4 O at 1.86 to 1.97 Å. Those two atoms are 3.22 Å apart.", "largest_force_eV_per_Å": 0.02, "nearest_and_most_shifted_atoms": {"columns": "atom, x, y and z (Å from the defect's middle), Bader charge (e), and initial-state shift (eV; Mg 2p, O 1s, P 2p and Si 2p) from its own site in the perfect crystal, or for one of the defect's own atoms from its reference", "rows": ["P1 0.816 -1.011 0.947 +3.79 -2.57", "Mg2 -0.816 1.011 -0.947 +1.67 +1.25", "O3 0.348 0.301 0.476 -1.51 -1.15", "O4 2.255 -0.917 1.520 -1.60 +0.54", "O5 0.862 -2.104 -0.161 -1.58 +0.52", "O6 -0.083 -1.604 2.082 -1.58 +0.56", "O7 -1.832 2.406 -0.249 -1.58 -3.23", "O8 -1.880 -0.447 -1.443 -1.58 -3.19", "O9 0.395 1.534 -2.286 -1.58 -3.26", "Si10 -1.587 -1.297 2.708 +3.23 -0.11", "Si11 1.825 -3.241 -0.860 +3.23 -0.02", "Si12 3.323 -1.323 2.699 +3.23 -0.04", "Si13 -1.713 -1.378 -2.681 +3.20 -1.87", "Si14 0.866 2.940 -2.758 +3.21 -1.89", "Si15 -1.691 3.419 0.922 +3.21 -1.89", "O16 -2.586 -0.862 1.536 -1.61 -0.48", "O17 0.924 4.083 -1.577 -1.62 -1.14"]}, "references": {"Mg_Si(-2)": "One Mg lies on a 4-fold site of Si, with 4 O at 1.89 to 1.90 Å.", "P_Si(+1)": "One P lies on a 4-fold site of Si, with 4 O at 1.53 Å."}, "primitive_cell_Å": ["4.9192 0.0000 0.0000", "-2.4596 4.2602 0.0000", "0.0000 0.0000 5.4160"], "supercell_matrix": [[-2, 1, 0], [-2, -3, 0], [2, 1, 2]], "nearest_image_Å": 13}, "run_times": ["r²SCAN relaxation in VASP, with core levels and a triplet's single point, 2 runs (144 atoms): 1,152 to 1,440 s each on 16 vCPUs (AMD EPYC).", "r²SCAN relaxation of the perfect cell in VASP, with core levels and Bader charges (144 atoms): 271 s on 16 vCPUs (Intel Xeon).", "r²SCAN relaxation in VASP, with core levels, a triplet's single point and Bader charges (144 atoms): 1,030 s on 16 vCPUs (AMD EPYC).", "r²SCAN single point in VASP, and its Bader charges in critic2, 4 runs (144 atoms): 145 to 249 s each on 16 vCPUs (AMD EPYC, Intel Xeon).", "r²SCAN single points without a core hole and with each, in VASP, from a semilocal warm-up, 4 runs (144 atoms): 248 to 598 s each on 16 vCPUs (AMD EPYC).", "HSE06 single point without a core hole, in VASP, from a semilocal warm-up, 4 runs (144 atoms): 470 to 944 s each on 16 vCPUs (AMD EPYC, Intel Xeon).", "HSE06 single point with a core hole, in VASP, from a semilocal warm-up, 6 runs (144 atoms): 718 to 1,044 s each on 16 vCPUs (AMD EPYC, Intel Xeon).", "PBEsol single points without a core hole and with each, in VASP, from a semilocal warm-up, 4 runs (144 atoms): 157 to 324 s each on 16 vCPUs (AMD EPYC, Intel Xeon).", "PBEsol single point without a core hole, in VASP, from a semilocal warm-up (144 atoms): 74 s on 16 vCPUs (Intel Xeon)."]}